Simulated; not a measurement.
{"title": "N₂H₄(g) → NH₂* + NH₂*, at an adatom and the nearest rest atom (bare In and bare N) on InN(000-1)-2×2 with In adatoms", "sort": "dissociative adsorption", "process": "epitaxy on InN from the vapour, or its doping, pretreatment or contamination", "equation": "N₂H₄(g) → NH₂* + NH₂*", "surface": "InN(000-1)-2×2 with In adatoms: the face that ends in N, with one adatom over a hollow and one rest atom in each 2×2 unit. It is clean. The site is an adatom and the nearest rest atom (In and N), which are bare. In the equation, * marks a group on the surface.", "molecules": ["hydrazine"], "series": [{"series": "dissociative adsorption, as the crystal changes (reaction: N₂H₄(g) → NH₂* + NH₂*; face: (000-1)-2×2 with metal adatoms; cover of the other sites: none; site: an adatom and the nearest rest atom)", "what_changes": "the crystal", "here": "InN, at an adatom and the nearest rest atom (bare In and bare N)"}, {"series": "dissociative adsorption, as the reaction changes (crystal: InN; face: (000-1)-2×2 with metal adatoms; cover of the other sites: none; at an adatom and the nearest rest atom (bare In and bare N))", "what_changes": "the reaction", "here": "N₂H₄(g) → NH₂* + NH₂*"}, {"series": "dissociative adsorption, as the face changes (reaction: N₂H₄(g) → NH₂* + NH₂*; crystal: InN; cover of the other sites: none)", "what_changes": "the face", "here": "(000-1)-2×2 with metal adatoms, at an adatom and the nearest rest atom (bare In and bare N)"}], "method": {"slab": "The slab has 8 atomic layers, and was built at the bulk's r²SCAN+rVV10 lattice constants. Its lowest two layers are held, as is the underside's ending of H on three dangling bonds in four and NH₃ on the fourth. The top's reconstruction and cover were chosen, and weren't tested against others. For this record DFT relaxed all but the 45 held atoms of the slab's 120 (In₅₁N₅₁H₁₈), in a periodic cell of 12.25 by 12.25 Å at 120° (1.30 nm²) that is 27.5 Å high.", "dft": "Plane-wave PAW DFT in our DFT code, with a cutoff of 510 eV (around which the plane waves fade out), a 2×2 mesh of k-points shifted from Γ by 0.5 and 0.5 of a step, Gaussian smearing of 0.02 eV and a dipole correction. Each gas is one molecule in a box, at the same cutoff. Structures were converged on r²SCAN+rVV10's own forces, to 0.03 eV/Å unless a doubt says otherwise, by our optimiser, in which a learned potential only chooses the next point. Each energy is then a single point with a search for lower electronic states, magnetic ones included. The values in HSE06-D3(BJ), rev-vdW-DF2 and RPBE are such single points on r²SCAN+rVV10's structures, and not those methods' own minima or saddles. RPBE has no dispersion term, so can put a state that dispersion binds, as it does a large adsorbed molecule, far too high.", "search": "Paths were searched with the potential PET-MAD (PET-MAD-S 1.6, learned from r²SCAN without spin), with D3(BJ) added. From 2 choices of reacting atoms it relaxed 95 poses with the bonds half made, tried to climb from 4 of them to saddles, and drove the bonds from 10 other starts, and found 14 paths, repeats included. The choices were of these sorts: NH₂ goes to the In adatom and NH₂ to the N rest atom; NH₂ goes to the N rest atom and NH₂ to the In adatom. 4 of the lowest paths were then tried in DFT. The record gives one that runs downhill from the gas if there is one, and otherwise the lowest, preferring those without side reactions. Each saddle has a negative curvature in DFT, and was followed down on both sides. A lower path, or another reaction altogether, may exist. Any barrier between the gas and the path's start wasn't searched for in DFT.", "zero_point_terms": "They are harmonic, from the vibrations of 14 atoms at and around the reacting bonds, with all the others held. Each is for r²SCAN+rVV10's own states, and needn't suit a method whose value is between others.", "warnings": "The optimiser's points go through the program's interface for dynamics, which can warn of a trajectory's energy whenever the search jumps to an unrelated structure. A real change of electronic state at a given structure shows against its single point, and is then listed as a doubt."}, "known_errors": ["This sort of step missed our check against measurements. Against 3 measured activation energies of hydrides' and HCl's sticking on Si(001) and Ge(001), with zero-point terms added and the lowest of our mechanisms for each, r²SCAN+rVV10 was off by 0.33 eV on average (98% of their mean size), and too low in each. On the same structures the error was 0.26 eV (77%) in HSE06-D3(BJ), 0.21 eV (62%) in rev-vdW-DF2, 0.19 eV (57%) in RPBE. An apparent activation energy of sticking is only a rough measure of the saddle's energy from the gas.", "In 94 random steps of this kind, a second search with two to four times the tries found a path more than 0.1 eV lower, or one with no barrier, in 6, where barriers averaged 1.0 eV. Six slower ones hadn't ended, and neither search can find a mechanism that wasn't among its routes.", "On our structures, mostly of non-metals, VASP's single points repeated 133 of r²SCAN+rVV10's barriers to 0.008 eV on average (1% of their mean size), and 159 reaction energies to 0.012 eV (1%). A finer k-mesh moved such values by under 0.01 eV on average (under 1%), and by 0.17 eV at most.", "Energies are electronic ones, extrapolated to no smearing, with no zero-point, thermal or entropy terms and no spin–orbit coupling. They hold for this slab and coverage, and the slab's size wasn't varied for this case."], "reacting_bonds": {"site_and_mechanism": "NH₂ goes to the In adatom and NH₂ to the N rest atom", "bonds_to_form": ["N121–In119", "N122–N3"], "bonds_to_break": ["N121–N122"]}, "outcome": "One saddle was found on the path.", "values": [{"quantity": "barrier", "definition": "The energy of the saddle less that of the adsorbed complex. The path itself starts 0.16 eV above the latter, and no barrier between those two was calculated.", "eV": {"r²SCAN+rVV10": 1.24, "HSE06-D3(BJ)": 1.58, "rev-vdW-DF2": 1.18, "RPBE": 1.23}, "agreement": "The slab's 3 methods with dispersion span 0.40 eV, or 32% of r²SCAN+rVV10's value.", "zero_point_term_to_add_eV": {"r²SCAN+rVV10": -0.13}}, {"quantity": "saddle's energy from the gas", "definition": "The energy of the saddle less that of the reactants apart. It's negative where the saddle lies below the gas's level.", "eV": {"r²SCAN+rVV10": -0.28, "HSE06-D3(BJ)": 0.03, "rev-vdW-DF2": -0.12, "RPBE": 0.49}, "agreement": "The slab's 3 methods with dispersion lie on both sides of zero, and span 0.31 eV, or 111% of r²SCAN+rVV10's value. RPBE, without dispersion, has the opposite sign to r²SCAN+rVV10.", "zero_point_term_to_add_eV": {"r²SCAN+rVV10": -0.05}}, {"quantity": "reverse barrier", "definition": "The energy of the saddle less that of the path's end.", "eV": {"r²SCAN+rVV10": 2.13, "HSE06-D3(BJ)": 2.59, "rev-vdW-DF2": 2.01, "RPBE": 2.24}, "agreement": "The slab's 3 methods with dispersion span 0.58 eV, or 27% of r²SCAN+rVV10's value.", "zero_point_term_to_add_eV": {"r²SCAN+rVV10": -0.03}}, {"quantity": "adsorption energy", "definition": "The energy of the adsorbed complex less that of the reactants apart. It's negative where the gas binds, before it reacts. Only places near the reacting sites were searched.", "eV": {"r²SCAN+rVV10": -1.52, "HSE06-D3(BJ)": -1.54, "rev-vdW-DF2": -1.3, "RPBE": -0.74}, "agreement": "The slab's 3 methods with dispersion agree on the sign, and span 0.24 eV, or 16% of r²SCAN+rVV10's value. RPBE, without dispersion, has the same sign as r²SCAN+rVV10.", "zero_point_term_to_add_eV": {"r²SCAN+rVV10": 0.07}}, {"quantity": "reaction energy", "definition": "The energy of the path's end less that of the reactants apart. It's negative where the step releases energy. The product is the minimum in which this path ends, and may not be the lowest.", "eV": {"r²SCAN+rVV10": -2.41, "HSE06-D3(BJ)": -2.55, "rev-vdW-DF2": -2.13, "RPBE": -1.75}, "agreement": "The slab's 3 methods with dispersion agree on the sign, and span 0.42 eV, or 17% of r²SCAN+rVV10's value. RPBE, without dispersion, has the same sign as r²SCAN+rVV10.", "zero_point_term_to_add_eV": {"r²SCAN+rVV10": -0.02}}, {"quantity": "reaction energy to the lowest product found", "definition": "The same equation's energy, to the lowest product of a separate search over sites and conformers, which a learned potential proposed and DFT relaxed. No path to that product was calculated. This case's series take this value. Its route or site, before it relaxed: NH₂ goes to the In adatom and NH₂ to the N rest atom. In it N3 is bonded to N122, In15, In13 and In17; In119 is bonded to N121, N10, N6 and N7; N121 is bonded to H126, H125 and In119; N122 is bonded to H124, H123 and N3.", "eV": {"r²SCAN+rVV10": -2.46, "HSE06-D3(BJ)": -2.6, "rev-vdW-DF2": -2.18, "RPBE": -1.78}, "agreement": "The slab's 3 methods with dispersion agree on the sign, and span 0.42 eV, or 17% of r²SCAN+rVV10's value. RPBE, without dispersion, has the same sign as r²SCAN+rVV10."}], "rate_constants": {"about": "log₁₀ of rates in s⁻¹ over one saddle at one site, by harmonic transition-state theory. Each takes its method's energies, and r²SCAN+rVV10's quantum vibrations of the atoms that the zero-point terms cover, with those under 50 cm⁻¹ raised to that. The spread is that of the methods with dispersion. It isn't the whole error, since tunnelling, other paths, anharmonic motion and the other atoms' entropy are left out. None is given where a barrier is too low for the theory, or from a molecule that the method binds by under 3kT. They haven't been checked against measurements, and aren't rates of growth or etching.", "tables": [{"of": "From the gas over the saddle. It's for a free site and an ideal gas at 1 Torr, and holds while adsorbed molecules mostly desorb again. None is given where they would mostly fill the site.", "rates": [{"celsius": 400, "log10_per_second": {"r²SCAN+rVV10": 4.3, "HSE06-D3(BJ)": 2.0, "rev-vdW-DF2": 3.1, "RPBE": -1.4}, "spread_in_decades": 2.3}, {"celsius": 550, "log10_per_second": {"r²SCAN+rVV10": 4.1, "HSE06-D3(BJ)": 2.2, "rev-vdW-DF2": 3.1, "RPBE": -0.6}, "spread_in_decades": 1.9}, {"celsius": 700, "log10_per_second": {"r²SCAN+rVV10": 3.9, "HSE06-D3(BJ)": 2.3, "rev-vdW-DF2": 3.1, "RPBE": -0.1}, "spread_in_decades": 1.6}]}, {"of": "From the adsorbed complex over the saddle. The molecule can desorb instead, so this doesn't rank gases by how readily they react.", "rates": [{"celsius": 400, "log10_per_second": {"r²SCAN+rVV10": 4.8, "HSE06-D3(BJ)": 2.3, "rev-vdW-DF2": 5.2, "RPBE": 4.8}, "spread_in_decades": 2.9}, {"celsius": 550, "log10_per_second": {"r²SCAN+rVV10": 6.4, "HSE06-D3(BJ)": 4.4, "rev-vdW-DF2": 6.8, "RPBE": 6.5}, "spread_in_decades": 2.4}, {"celsius": 700, "log10_per_second": {"r²SCAN+rVV10": 7.6, "HSE06-D3(BJ)": 5.8, "rev-vdW-DF2": 7.9, "RPBE": 7.6}, "spread_in_decades": 2.1}]}, {"of": "Backwards from the path's end over the saddle.", "rates": [{"celsius": 400, "log10_per_second": {"r²SCAN+rVV10": -3.6, "HSE06-D3(BJ)": -7.0, "rev-vdW-DF2": -2.7, "RPBE": -4.4}, "spread_in_decades": 4.3}, {"celsius": 550, "log10_per_second": {"r²SCAN+rVV10": -0.7, "HSE06-D3(BJ)": -3.5, "rev-vdW-DF2": 0.0, "RPBE": -1.4}, "spread_in_decades": 3.5}, {"celsius": 700, "log10_per_second": {"r²SCAN+rVV10": 1.3, "HSE06-D3(BJ)": -1.1, "rev-vdW-DF2": 1.9, "RPBE": 0.7}, "spread_in_decades": 3.0}]}]}, "states": {"about": "All of these are r²SCAN+rVV10's, unless a key names another method. An atom's number is its place in the cell, and a bonded neighbour is any atom within about 1.3 times the sum of the covalent radii, which at a saddle can be a mere contact. Energies count from the surface before the step, with any arriving gas far away. An imaginary wavenumber is from DFT's curvature along a direction that the optimiser's model gave, so its size is a lower limit. Stiff vibrations are the harmonic ones above 1300 cm⁻¹, of the atoms around the reacting bonds alone. A slab's gap and edges are those of the whole thin slab at its k-points, surface states and underside included, so they aren't the material's own. Those points omit Γ, so they can overstate even the slab's gap, and serve only to compare states. Where a molecule has no bound empty level, its LUMO is a state of its box. The dipole is the whole cell's, and is positive where its positive end is on top.", "in_order": [{"state": "the surface before the step", "is": "a minimum", "bonded_neighbours_Å": {"N3": "In15 2.07, In17 2.07, In13 2.07", "In119": "N10 2.21, N6 2.21, N7 2.21"}, "bader_charges_e": {"N3": -1.46, "In119": 1.24}, "gap_eV": {"r²SCAN+rVV10": 0.55, "HSE06-D3(BJ)": 0.95}, "band_edges_from_the_vacuum_eV": {"r²SCAN+rVV10": {"highest_filled": -4.68, "lowest_empty": -4.13}, "HSE06-D3(BJ)": {"highest_filled": -4.74, "lowest_empty": -3.79}}, "dipole_e_Å": -0.01}, {"state": "the arriving gas", "is": "a molecule of N₂H₄", "lengths_Å": {"N121–N122": 1.43}, "stiff_vibrations_per_cm": [1306, 1338, 1673, 1688, 3439, 3452, 3548, 3554], "bonded_neighbours_Å": {"N121": "H125 1.01, H126 1.02, N122 1.43", "N122": "H123 1.01, H124 1.02, N121 1.43"}, "bader_charges_e": {"N121": -0.69, "N122": -0.69}, "homo_lumo_gap_eV": {"r²SCAN+rVV10": 5.76, "HSE06-D3(BJ)": 6.3}}, {"state": "the adsorbed complex", "is": "a minimum off the path, the lowest that was found with the gas whole, which may lie at another site", "energy_eV": -1.52, "lengths_Å": {"N121–N122": 1.46, "N122–In119": 2.32, "H126–N3": 1.93}, "stiff_vibrations_per_cm": [1478, 1626, 1709, 2959, 3414, 3423, 3512], "bonded_neighbours_Å": {"N3": "In13 2.09, In15 2.09, In17 2.10", "In119": "N10 2.21, N7 2.22, N6 2.23, N122 2.32", "N121": "H125 1.02, H126 1.05, N122 1.46", "N122": "H123 1.02, H124 1.02, N121 1.46, In119 2.32", "H126": "N121 1.05"}, "bader_charges_e": {"N3": -1.48, "In119": 1.44, "N121": -0.73, "N122": -0.77, "H126": 0.45, "sum over the atoms from the gas": 0.13}, "gap_eV": {"r²SCAN+rVV10": 0.56, "HSE06-D3(BJ)": 0.97}, "dipole_e_Å": 0.33, "other_bonds_since_the_reactants": "In119–N122 formed"}, {"state": "the path's start", "is": "a minimum", "energy_eV": -1.36, "lengths_Å": {"N121–In119": 2.32, "N122–N3": 3.07, "N121–N122": 1.45}}, {"state": "the saddle", "is": "a saddle", "energy_eV": -0.28, "lengths_Å": {"N121–In119": 2.18, "N122–N3": 2.22, "N121–N122": 1.9}, "angles_deg": {"N122–N121–In119": 84, "N121–N122–N3": 168}, "imaginary_wavenumber_per_cm": 422, "stiff_vibrations_per_cm": [1474, 1517, 3413, 3467, 3539, 3587], "bonded_neighbours_Å": {"N3": "In13 2.09, In15 2.09, In17 2.11", "In119": "N121 2.18, N7 2.23, N6 2.23, N10 2.24", "N121": "H125 1.01, H126 1.01, In119 2.18", "N122": "H123 1.02, H124 1.02, In17 2.67"}, "bader_charges_e": {"N3": -1.36, "In119": 1.55, "N121": -0.98, "N122": -0.67, "sum over the atoms from the gas": -0.14}, "gap_eV": {"r²SCAN+rVV10": 0.5, "HSE06-D3(BJ)": 0.91}, "dipole_e_Å": 0.48, "other_bonds_since_the_reactants": "In17–N122 formed"}, {"state": "the path's end", "is": "a minimum", "energy_eV": -2.41, "lengths_Å": {"N121–In119": 2.06, "N122–N3": 1.48, "N121–N122": 4.32}, "stiff_vibrations_per_cm": [1547, 1637, 3376, 3463, 3467, 3558], "bonded_neighbours_Å": {"N3": "N122 1.48, In15 2.14, In13 2.15, In17 2.17", "In119": "N121 2.06, N7 2.28, N10 2.29, N6 2.30", "N121": "H125 1.02, H126 1.02, In119 2.06", "N122": "H123 1.02, H124 1.02, N3 1.48"}, "bader_charges_e": {"N3": -1.03, "In119": 1.55, "N121": -1.19, "N122": -0.72, "sum over the atoms from the gas": -0.52}, "gap_eV": {"r²SCAN+rVV10": 0.5, "HSE06-D3(BJ)": 0.98}, "dipole_e_Å": -0.16}]}, "structures": {"about": "Positions in Å of the reacting groups and the atoms that hold them, with the vacuum along +z. The slab is periodic in its plane, so two bonded atoms may be printed a cell apart. The minima and saddles are r²SCAN+rVV10's.", "the path's start": "N3 1.05 1.82 17.74; N6 4.00 3.65 17.75; N7 1.17 5.30 17.73; N10 3.98 6.91 17.81; In13 1.97 0.13 16.94; In15 -0.88 1.77 16.93; In17 2.00 3.45 16.84; In119 3.00 5.27 18.92; N121 2.72 3.77 20.67; N122 1.48 3.03 20.53; H123 1.37 2.75 19.53; H124 1.60 2.15 21.02; H125 2.75 4.14 21.61; H126 3.55 3.19 20.51", "the saddle": "N3 1.03 1.77 17.65; N6 4.02 3.67 17.72; N7 1.17 5.32 17.72; N10 3.98 6.90 17.83; In13 1.99 0.07 16.92; In15 -0.93 1.76 16.92; In17 2.00 3.47 16.87; In119 3.02 5.23 18.98; N121 2.38 4.10 20.73; N122 1.67 2.89 19.45; H123 2.15 2.04 19.76; H124 0.72 2.82 19.80; H125 1.62 4.43 21.32; H126 3.05 3.61 21.31", "the path's end": "N3 1.03 1.76 17.62; N6 3.98 3.67 17.81; N7 1.18 5.31 17.81; N10 3.99 6.92 17.81; In13 2.04 0.03 16.84; In15 -0.97 1.79 16.86; In17 2.03 3.55 16.89; In119 3.04 5.31 19.12; N121 2.96 4.98 21.15; N122 0.91 1.78 19.09; H123 1.83 1.98 19.48; H124 0.67 0.84 19.39; H125 2.30 5.62 21.59; H126 3.85 5.17 21.58"}, "run_times": ["relaxations with the learned potential PET-MAD and D3(BJ) (120 atoms): 22 s on 8 vCPUs (Intel Xeon).", "search for the step's paths with the learned potential PET-MAD and D3(BJ) (126 atoms): 2,320 s on 16 vCPUs (AMD EPYC).", "r²SCAN+rVV10 relaxation in our DFT code, with the learned potential PET-MAD choosing the steps, 7 runs (120 to 126 atoms): 89 to 528 s each on 16 vCPUs (AMD EPYC, Intel Xeon).", "r²SCAN+rVV10 single point in our DFT code, with a search for lower electronic states, 10 runs (120 to 126 atoms): 225 to 491 s each on 16 vCPUs (AMD EPYC, Intel Xeon, Intel Xeon 6975P-C).", "r²SCAN+rVV10 relaxation of a molecule in our DFT code, with the learned potential PET-MAD choosing the steps (6 atoms): 17 s on 8 vCPUs (AMD EPYC).", "r²SCAN+rVV10 single point of a molecule in our DFT code, with a search for lower electronic states (6 atoms): 16 s on 8 vCPUs (AMD EPYC).", "r²SCAN+rVV10 search for saddles and their ends in our DFT code, with the learned potential PET-MAD choosing the steps (126 atoms): 2,015 s on 16 vCPUs (Intel Xeon).", "search for the lowest product with the learned potential PET-MAD and D3(BJ) (126 atoms): 294 s on 16 vCPUs (AMD EPYC).", "rev-vdW-DF2 single point in our DFT code, with a search for lower electronic states, 2 runs (120 to 126 atoms): 273 to 331 s each on 16 vCPUs (AMD EPYC, AMD EPYC 9755).", "RPBE single point in our DFT code, with a search for lower electronic states, 2 runs (120 to 126 atoms): 124 to 250 s each on 16 vCPUs (AMD EPYC, AMD EPYC 9755).", "HSE06-D3(BJ) single point in our DFT code, with a search for lower electronic states, 2 runs (120 to 126 atoms): 28 to 31 s each on one H100.", "rev-vdW-DF2 single point of a molecule in our DFT code, with a search for lower electronic states (6 atoms): 9 s on 8 vCPUs (AMD EPYC).", "RPBE single point of a molecule in our DFT code, with a search for lower electronic states (6 atoms): 6 s on 8 vCPUs (AMD EPYC).", "HSE06-D3(BJ) single point of a molecule in our DFT code, with a search for lower electronic states (6 atoms): 14 s on 8 vCPUs (AMD EPYC).", "rev-vdW-DF2 single points on 3 structures in our DFT code, with a search for lower electronic states (126 atoms): 504 s on 16 vCPUs (AMD EPYC).", "RPBE single points on 3 structures in our DFT code, with a search for lower electronic states (126 atoms): 810 s on 16 vCPUs (AMD EPYC 9755).", "HSE06-D3(BJ) single points on 3 structures in our DFT code, with a search for lower electronic states (126 atoms): 79 s on one H100.", "r²SCAN+rVV10 force constants by finite differences in our DFT code, 4 runs (120 to 126 atoms): 1,480 to 3,573 s each on 16 vCPUs (AMD EPYC 9755, Intel Xeon).", "r²SCAN+rVV10 force constants by finite differences in our DFT code (6 atoms): 58 s on 8 vCPUs (AMD EPYC)."]}